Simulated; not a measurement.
{"formula": "Cs2O2", "space_group": "Immm", "property": "phonon spectrum", "method": {"name": "harmonic phonons by finite displacements in r²SCAN+rVV10", "program": "The DFT code for the forces and phonopy 4.13 for the interpolation, with our own scripts for the force constants and sums", "known_error": "In our tests of r²SCAN on insulators without moments, the highest optical frequency at Γ, without any longitudinal shift, was typically 1.3% from the measured one (91 crystals) and the entropy at 298 K 1.2% (62), with nine in ten within about 6 and 4%, but one soft polar mode was 30% too low."}, "notes": ["The force constants are from frozen waves at 18 distinct wavevectors, on a superlattice that is at least 17 Å across.", "The LO–TO splitting is from Born charges and ε∞ found by perturbation theory with r²SCAN.", "The sums over the modes are given whether or not the crystal survives to each temperature, and leave out anharmonicity and thermal expansion.", "An instability between the calculated wavevectors could be missed, as could a weak one to a uniform strain.", "The Debye temperature is that of a Debye spectrum with the same mean frequency, and can lie far from the usual one, which rests on the sound waves.", "The dispersion's lines are in the reciprocal axes of the conventional cell, and run from Γ up to the wave that doubles the primitive cell. A point with * is interpolated, which is least sure for the lowest branches, and can make a real mode imaginary. At ζ = 0 the longitudinal modes have their shift for that direction.", "Wavevectors q are in the reciprocal axes of the conventional cell.", "The remaining notes are on the crystal's structure and ground state.", "The gap in r²SCAN+rVV10 is typically 20 to 30% too narrow, by our tests."], "values": {"has_imaginary_modes": false, "highest_frequency_cm-1": 828, "optical_frequencies_at_gamma_cm-1": [73, 88, 102, 158, 180, 184, 192, 273, 828], "frequencies_at_zone_boundary_cm-1": {"q = (0, 0, 1)": [21, 30, 47, 59, 101, 120, 149, 171, 184, 254, 281, 824], "q = (0, 1/2, 1/2)": [30, 55, 68, 73, 77, 91, 155, 177, 188, 243, 277, 826], "q = (1/2, 1/2, 0)": [39, 56, 60, 73, 88, 104, 149, 164, 198, 253, 278, 825], "q = (1/2, 0, 1/2)": [52, 63, 69, 75, 83, 98, 146, 168, 197, 237, 278, 825]}, "dispersion_cm-1": {"(ζ, 0, 0)": {"ζ = 0": [0, 0, 0, 73, 88, 102, 158, 180, 184, 273, 287, 828], "ζ = 1/4*": [23, 29, 53, 72, 83, 100, 154, 172, 189, 276, 276, 827], "ζ = 1/2": [55, 60, 64, 67, 91, 95, 147, 170, 196, 248, 279, 825], "ζ = 3/4*": [36, 42, 69, 75, 91, 111, 145, 183, 211, 216, 280, 824], "ζ = 1": [21, 30, 47, 59, 101, 120, 149, 171, 184, 254, 281, 824]}, "(0, ζ, 0)": {"ζ = 0": [0, 0, 0, 73, 88, 102, 180, 184, 192, 244, 273, 828], "ζ = 1/4*": [8, 19, 40, 71, 83, 104, 175, 191, 192, 233, 275, 827], "ζ = 1/2": [20, 34, 66, 67, 75, 111, 176, 188, 204, 210, 277, 826], "ζ = 3/4*": [28, 41, 43, 61, 96, 117, 167, 173, 186, 239, 280, 825], "ζ = 1": [21, 30, 47, 59, 101, 120, 149, 171, 184, 254, 281, 824]}, "(0, 0, ζ)": {"ζ = 0": [0, 0, 0, 73, 88, 102, 158, 180, 192, 273, 276, 828], "ζ = 1/4*": [6, 10, 39, 73, 90, 97, 156, 180, 190, 272, 274, 827], "ζ = 1/2": [12, 24, 63, 71, 91, 95, 153, 177, 188, 267, 277, 826], "ζ = 3/4*": [18, 38, 45, 65, 99, 110, 151, 173, 185, 260, 280, 825], "ζ = 1": [21, 30, 47, 59, 101, 120, 149, 171, 184, 254, 281, 824]}}, "density_of_states": {"bin_width_cm-1": 50, "percent_of_modes": [13, 34, 5, 22, 7, 11, 0, 0, 0, 0, 0, 0, 0, 0, 0, 0, 8]}, "mean_frequency_cm-1": 190, "mean_frequency_by_element_cm-1": {"Cs": 73, "O": 306}, "debye_temperature_of_the_mean_frequency_K": 364, "widest_gap_cm-1": 537, "branch_groups": [{"branches": 6, "range_cm-1": [0, 120], "kinetic_energy_percent": {"Cs": 96}}, {"branches": 5, "range_cm-1": [144, 287], "kinetic_energy_percent": {"O": 95}}, {"branches": 1, "range_cm-1": [824, 828], "kinetic_energy_percent": {"O": 100}}], "zero_point_energy_meV_per_atom": 35.3, "vibrational_free_energy_meV_per_atom": {"50 K": 34, "100 K": 27, "200 K": 3, "298 K": -32, "600 K": -182, "1000 K": -438}, "vibrational_entropy_J_per_K_mol_atoms": {"50 K": 7.4, "100 K": 16.8, "200 K": 30.0, "298 K": 38.7, "600 K": 55.1, "1000 K": 67.5}, "isochoric_heat_capacity_J_per_K_mol_atoms": {"50 K": 10.3, "100 K": 16.7, "200 K": 21.0, "298 K": 22.5, "600 K": 24.1, "1000 K": 24.6}, "isochoric_specific_heat_at_298_K_J_per_g_K": 0.302, "mean_on_site_force_constant_N_per_m": {"Cs": 52, "O": 142}, "rms_displacement_along_one_axis_at_298_K_Å": {"Cs": 0.151, "O": 0.159}, "rms_displacement_along_one_axis_at_0_K_Å": {"Cs": 0.047, "O": 0.074}, "rms_displacement_by_axis_at_298_K_Å": {"Cs": {"a": 0.15, "b": 0.154, "c": 0.149}, "O": {"a": 0.147, "b": 0.145, "c": 0.183}}}, "measured": ["The measured highest Raman-active phonon that isn't an LO mode is 742 cm⁻¹, by Raman scattering (Livneh et al., Journal of Raman Spectroscopy, 2002).", "A measured frequency includes anharmonicity, which a harmonic one leaves out, and a mode that the measurement doesn't see can lie higher.", "Measured: highest zone-centre phonon 742.5 cm⁻¹ (powder, Raman).", "Measured: standard entropy 144.34 J/(mol K) (298.15 K).", "Measured: standard entropy 144.34 J/(mol K), or 36.085 J/(K·mol of atoms) (298.15 K)."], "structure": {"cell": {"a": 4.258, "b": 6.384, "c": 7.483}, "sites": [["Cs", "4i", 0, 0, 0.2517], ["O", "4g", 0, 0.383, 0]], "relaxed_in": "r²SCAN+rVV10", "starting_structure": "a measured one from the Crystallography Open Database"}, "ground_state": {"method": "r²SCAN+rVV10", "program": "dft", "energy_above_hull_meV_per_atom": 0, "magnetic_order": "none"}, "notes_on_the_results": {"notes": ["The optical frequencies at Γ are without the shift of the longitudinal modes, which takes none above the highest.", "The zone's boundary is listed only where a wave doubles the cell. The softest mode there has 95% of its kinetic energy on Cs, and moves the atoms mostly along b. Cs moves furthest."]}, "run_times": {"this_property": ["r²SCAN+rVV10 single point, 23 runs: from 7 s (4 atoms, 256 k-points) to 24 s (8 atoms, 128 k-points) on 4 vCPUs (AMD EPYC), summing to 6.1 min.", "r²SCAN+rVV10 single point, 50 runs (16 atoms): from 9 s to 13 s (both of those: 64 k-points) on 16 vCPUs (AMD EPYC), summing to 9.7 min.", "r²SCAN DFPT permittivity and Born charges with their ground state (4 atoms, 160 k-points, further k-points of its own for the field's response): 12 s on 4 vCPUs (AMD EPYC).", "phonopy, phonon spectrum and thermal properties from given force constants (4 atoms): 2 s on 4 vCPUs (Intel Xeon).", "phonopy, phonon density of states from given force constants (4 atoms): 1 s on 4 vCPUs (Intel Xeon).", "phonopy, phonon dispersion from given force constants (4 atoms): 2 s on 4 vCPUs (Intel Xeon).", "Together these used 3.0 vCPU-hours."]}}